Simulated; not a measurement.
{"formula": "Y3Ru3InGa8", "space_group": "Pm-3m", "property": "plasma frequency and Fermi velocity", "method": {"name": "r²SCAN", "program": "The DFT code and BoltzTraP2 26.3.1", "known_error": "In our tests on 28 metals, its plasma frequencies missed the measured ones by 13% in the median and were mostly too high, most of all in the magnets Fe and FeSn, at 1.7 and 2.6 times the measured."}, "notes": ["BoltzTraP2 interpolated the bands from 44 irreducible k-points. The sums over the Fermi surface are at 300 K, without spin–orbit coupling. The plasma frequency is Drude's, unscreened. All electrons are taken to have one mean free path λ, which isn't calculated. Correlations that make electrons heavier are left out."], "values": {"plasma_frequency_eV": 3.3, "rms_fermi_velocity_1e5_m_per_s": 4.64, "resistivity_times_mean_free_path_1e-16_ohm_m2": 22.9}, "structure": {"cell": {"a": 6.418}, "sites": [["Y", "3c", 0, 0.5, 0.5], ["Ru", "3d", 0.5, 0, 0], ["In", "1b", 0.5, 0.5, 0.5], ["Ga", "8g", 0.2078, 0.2078, 0.2078]], "relaxed_in": "r²SCAN", "starting_structure": "a calculated one, made by putting other elements into a structure from the Materials Project or the Crystallography Open Database and relaxing it with the learned potential PET-OMat"}, "ground_state": {"method": "r²SCAN", "program": "dft", "energy_above_hull_meV_per_atom": 0, "magnetic_order": "none"}, "notes_on_the_results": {"notes": ["On their own k-mesh, these sums have 0.34 states per eV and atom at the Fermi level."]}, "run_times": {"this_property": ["r²SCAN single point with band energies (15 atoms, 256 k-points, bands at 20 k-points): 17 s on 4 vCPUs (AMD EPYC).", "r²SCAN single point with band energies, 2 runs (15 atoms, 256 k-points): 8 s (bands at 44 k-points) and 32 s (bands at 320 k-points) on 16 vCPUs (AMD EPYC).", "BoltzTraP2, band interpolation and Boltzmann transport, 2 runs (15 atoms, 6 bands): 3 s (20 irreducible k-points) and 3 s (44 irreducible k-points) on 4 vCPUs (AMD EPYC).", "Together these used 12 vCPU-minutes."]}}